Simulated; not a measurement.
{"formula": "FeCrTeO6", "space_group": "P4_2nm", "property": "relaxed structure and formation energy", "method": {"name": "r²SCAN+U (U = 2.5 eV on Fe and 1 eV on Cr)", "program": "dft", "known_error": "On oxides and halides with a U in our tests, it missed measured formation enthalpies by 0.03 eV per atom and volumes by 1% on average. Its competing phases and elements may have used any of our builds. Put on one zero, their energies agreed within 0.13 meV per atom in nine of ten, but about one magnetic run in fifty ended in another state."}, "notes": ["A learned potential took the relaxation's first steps, and DFT finished it. No distortion of lower symmetry was looked for, except any that an order of spins or orbitals brings, so the crystal may be unstable against one.", "The values with spin–orbit coupling rest on a further run, with no atom moved and the spins started along c. All the others leave it out.", "The hull is built from a list of measured and predicted phases of these elements, in the same method. Most of those were relaxed by a learned potential and then loosely by DFT, which in a few left the potential's cell as it was.", "The energies of the metals with a U, and of O₂, F₂ and Cl₂, each have a shift that is fitted to measured formation enthalpies.", "A label such as O1 counts that element's sites, in the structure's order.", "The formation energy is relative to Fe's fitted energy, Cr's fitted energy, trigonal Te and O₂'s fitted energy.", "Our list of phases has no other structure of this formula, so none was compared.", "The relaxed crystal is itself among the listed phases, one from the Materials Project.", "In our tests on oxides, the gap in r²SCAN with a U missed measured ones by 0.5 eV on average, and was about as often too wide as too narrow.", "r²SCAN+U can choose the wrong magnetic order, or give one to a crystal that really has none."], "structure": {"cell": {"a": 4.592, "c": 9.066}, "sites": [["Fe", "2a", 0, 0, 0], ["Cr", "2a", 0, 0, 0.3295], ["Te", "2a", 0, 0, 0.6645], ["O", "4c", 0.1942, 0.1942, 0.8248], ["O", "4c", 0.202, 0.202, 0.1652], ["O", "4c", 0.1902, 0.1902, 0.5011]], "relaxed_in": "r²SCAN+U (U = 2.5 eV on Fe and 1 eV on Cr)", "before_relaxation": {"source": "a calculated one from the Materials Project", "space_group": "P4_2nm", "cell": {"a": 4.576, "c": 9.126}, "sites": [["Fe", "2a", 0, 0, 0], ["Cr", "2a", 0, 0, 0.3318], ["Te", "2a", 0, 0, 0.6662], ["O", "4c", 0.1898, 0.1898, 0.8328], ["O", "4c", 0.1962, 0.1962, 0.1642], ["O", "4c", 0.1966, 0.1966, 0.5025]]}}, "values": {"formation_energy_eV_per_atom": -1.705, "energy_above_hull_meV_per_atom": 2, "band_gap_eV": 1.67, "gap_is_direct": true, "least_direct_gap_eV": 1.67, "density_g_per_cm3": 5.76, "volume_Å3_per_atom": 10.62, "magnetic_order": "ferrimagnetic", "kind_of_order_is_decided_in_this_method": true, "net_moment_μB_per_formula_unit": 2.0, "formation_energy_with_spin_orbit_eV_per_atom": -1.696, "band_gap_with_spin_orbit_eV": 1.67, "dimensions_of_bonding": 3, "is_polar": true, "nearest_neighbours_Å": {"Te–O": 1.92, "Cr–O": 1.98, "Fe–O": 1.99}, "neighbours": {"Fe": "6 O (2 at 1.99, 2 at 2.01 and 2 at 2.03 Å) [FeO₆ octahedron, angles 77 to 100°]", "Cr": "6 O (2 at 1.98 and 4 at 1.99 Å) [CrO₆ octahedron, angles 77 to 100°]", "Te": "6 O (2 at 1.92 and 4 at 1.93 Å) [TeO₆ octahedron, angles 80 to 99°]", "O1": "1 Te at 1.92 Å, 1 Cr at 1.99 Å and 1 Fe at 2.03 Å", "O2": "1 Te at 1.93 Å, 1 Cr at 1.98 Å and 1 Fe at 1.99 Å", "O3": "1 Te at 1.93 Å, 1 Cr at 1.99 Å and 1 Fe at 2.01 Å"}, "shortest_distances_of_other_pairs_Å": {"Fe–Cr": 2.99}, "lowest_mixture_of_other_formulas": [{"formula": "Cr2TeO6", "space_group": "P4_2/mnm", "share_of_atoms": 0.5, "formation_energy_eV_per_atom": -1.906}, {"formula": "Fe2TeO6", "space_group": "P4_2/mnm", "share_of_atoms": 0.5, "formation_energy_eV_per_atom": -1.507, "structure_is_from": "the Materials Project"}], "energy_above_that_mixture_meV_per_atom": 2}, "notes_on_the_results": {"notes": ["Through its 6 O, Fe shares edges with 1 Cr and 1 Te, and corners with 4 Cr and 4 Te. Through its 6 O, Cr shares edges with 1 Fe and 1 Te, and corners with 4 Fe and 4 Te. Through its 6 O, Te shares edges with 1 Fe and 1 Cr, and corners with 4 Fe and 4 Cr.", "Occupations of the d shells' natural orbitals, out of 1 for each spin, with U = 1 eV on Cr and 2.5 eV on Fe: Fe, majority 1.00 × 3, 0.99 × 2 and minority 0.25, 0.23, 0.11, 0.10, 0.05; Cr, majority 0.97 × 3, 0.30, 0.28 and minority 0.24, 0.23, 0.10, 0.09, 0.06.", "The band gap is direct, at A. Both edges of the gap belong to the minority spin."]}, "run_times": {"relaxation_and_ground_state": ["r²SCAN+U single point, 21 runs: from 6 s (18 atoms, 36 k-points, light settings) to 2.3 min (36 atoms, 32 k-points, spin-polarised, light settings) on 4 vCPUs, summing to 11 min.", "r²SCAN+U relaxation, 2 runs (18 atoms, 75 k-points, spin-polarised): 20 s (5 steps) and 66 s (6 steps) on 4 vCPUs.", "r²SCAN+U relaxation (18 atoms, 100 k-points, spin-polarised, 7 steps): 20 s on 16 vCPUs (Intel Xeon 6975P-C).", "r²SCAN+U search for the lowest filling of the orbitals (18 atoms, 18 k-points, spin-polarised, light settings): 36 s on 4 vCPUs (AMD EPYC 9R45).", "r²SCAN+U single point with band energies, 3 runs (18 atoms, spin-polarised): from 17 s (36 k-points, bands at 17 k-points) to 84 s (192 k-points, bands at 59 k-points) on 4 vCPUs, summing to 2.1 min.", "r²SCAN+U+SOC single point with band energies (18 atoms, 36 k-points, bands at 17 k-points): 3.1 min on 4 vCPUs (Intel Xeon 6975P-C).", "Together these used 79 vCPU-minutes."]}}